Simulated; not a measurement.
{"formula": "InS", "space_group": "Pnnm", "property": "Bader charges", "method": {"name": "r²SCAN, with Bader's analysis of the density", "program": "our DFT code", "known_error": "In our tests on over 100 crystals, our DFT code's and VASP's mean charges of an element differed by 0.01 e in the median, and by about 0.3 e at most, in perchlorates, where our DFT code's match a calculation with all the electrons."}, "notes": ["A Bader charge is not an oxidation state: in a salt it's usually smaller, and in an alloy it also counts how the atoms share the space.", "Our own script averages the atoms' charges, and gives any maximum of the density on a bond between two like atoms of a non-metal or metalloid to those atoms.", "The remaining notes are on the crystal's structure and ground state.", "The gap in r²SCAN is typically 20 to 30% too narrow, by our tests."], "structure": {"cell": {"a": 4.707, "b": 10.658, "c": 3.963}, "sites": [["In", "4g", 0.124, 0.1194, 0], ["S", "4g", 0.042, 0.6553, 0]], "relaxed_in": "r²SCAN", "starting_structure": "a calculated one from the Materials Project"}, "values": {"mean_charges_e": {"In": 0.97, "S": -0.97}, "mean_basin_volumes_Å3": {"In": 22.0, "S": 27.7}}, "ground_state": {"method": "r²SCAN", "program": "our DFT code", "energy_above_hull_meV_per_atom": 0, "magnetic_order": "none"}, "notes_on_the_results": {"notes": ["The remaining notes are on the crystal's structure and ground state.", "The crystal's relaxation began in space group P2_1/c with 8 atoms in the primitive cell, and ended within 0.03 Å of the higher symmetry of space group Pnnm."]}, "run_times": {"this_property": ["Our DFT code, r²SCAN single point with Bader charges (8 atoms, 192 k-points): 12 s on 4 vCPUs (AMD EPYC)."]}}